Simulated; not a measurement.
{"formula": "LaPd6B", "space_group": "R-3m", "property": "electric field gradients and quadrupole couplings", "method": {"name": "r²SCAN", "program": "our DFT code", "known_error": "In our tests on 74 crystals, 83 quadrupole couplings of various elements lay typically 10% from the measured ones, and within 25% four times in five, though small ones can be far off."}, "notes": ["The gradients are for atoms at rest. Vzz is the tensor's principal value of largest size. A coupling is the size of eQVzz/h, for the isotope's tabulated quadrupole moment Q (Stone, IAEA, INDC(NDS)-0833, 2021).", "The gradient at Pd is what is left of large parts that cancel. In our repeats of gradients over 0.3 × 10²¹ V/m² that passed our other checks, our DFT code's and VASP's sizes differed by over a quarter at 3 of 36 sites of Pd and 12 of 55 of Pt."], "caution": "Some of these results are doubtful; see the notes after them.", "values": {"sites": {"La": {"Vzz_1e21_V_per_m2": 10.5, "asymmetry": 0.0, "isotope": "139La", "quadrupole_coupling_size_MHz": 52.1, "highest_NQR_line_MHz": 11.2}, "Pd": {"Vzz_1e21_V_per_m2": 6.26, "asymmetry": 0.65, "isotope": "105Pd", "quadrupole_coupling_size_MHz": 99.9, "highest_NQR_line_MHz": 28.0}, "B": {"Vzz_1e21_V_per_m2": -0.16, "asymmetry": 0.0, "Vzz_axis": "along c", "isotope": "11B", "quadrupole_coupling_size_MHz": 0.154, "highest_NQR_line_MHz": 0.077}}}, "structure": {"cell": {"a": 5.647, "c": 14.996}, "sites": [["La", "3a", 0, 0, 0], ["Pd", "18h", 0.1605, 0.8395, 0.2449], ["B", "3b", 0, 0, 0.5]], "relaxed_in": "r²SCAN", "starting_structure": "a calculated one from the Alexandria database"}, "ground_state": {"method": "r²SCAN", "program": "our DFT code", "energy_above_hull_meV_per_atom": 76, "magnetic_order": "none"}, "notes_on_the_results": {"notes": ["By Löwdin's projections, B's p orbital along the axis of Vzz holds 0.85 electrons, and the two across it 0.80 each on average. These counts move charge from anions to cations, so they compare only between sites with like neighbours, and to about 0.03 electron. In our tests an imbalance of under 0.2 electron followed the gradient poorly.", "At La and Pd, a coarser mesh of k-points may change the gradient by up to a quarter, or by 0.04 × 10²¹ V/m² where it is small."]}, "run_times": {"this_property": ["Our DFT code, r²SCAN single point with electric field gradients (8 atoms, 15×15×15 k-mesh): 14 s on 16 vCPUs (AMD EPYC).", "Our DFT code, r²SCAN single point with electric field gradients (8 atoms, 11×11×11 k-mesh): 24 s on 4 vCPUs (AMD EPYC).", "Our DFT code, r²SCAN single point (8 atoms, 9×9×9 k-mesh): 28 s on 4 vCPUs (AMD EPYC).", "Together these used 7.2 vCPU-minutes."]}}